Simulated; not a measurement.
{"formula": "In(IO3)2(OH)·H2O", "space_group": "P-1", "property": "orbital make-up of the electronic states", "method": {"name": "r²SCAN+rVV10, with Löwdin's projections of the states", "program": "our DFT code", "known_error": "In our tests on 61 crystals, our DFT code and VASP agreed within 0.05 eV on a centre and 1 point on a share nine times in ten, but another choice of orbitals often changes a share by 10 to 60% of itself, and typically moves a centre by 0.1 eV, or by 0.3 for an early metal's d and 0.7 for a metal's p."}, "notes": ["Our DFT code projects the states on free atoms' orbitals, made orthogonal by Löwdin's method, and our own script averages over energy, so counts and shares are approximate.", "A shell's centre is the mean energy of the middle 80% of its filled states, over all its element's atoms, and its marks are the means around their 10% and 90% points. Its count includes its share of the bonds, so a formally empty shell has one too.", "What a shell has below the lowest energy that is counted, as in the 2s bands of N, O and F, is left out, so its count can be short.", "Energies are from the valence-band top, and states are counted down to −12 eV, or −17 for In 5s. A shell may have gaps between its marks, so its centre is a mean and needn't be a level. Weight in a distant band can pull a mark far out, and the centre too.", "The shares of the highest filled and the lowest empty state are means over any states that are degenerate with them. Those within 0.3 eV can differ, since a flatter band nearby can outweigh that state.", "The rest of the states lies in shells that aren't named, such as most elements' outer s, or in no orbital, as between the atoms.", "These states are calculated without spin–orbit coupling, which would split I 5p and In 5p.", "The remaining notes are on the crystal's structure and ground state.", "The gap in r²SCAN+rVV10 is typically 20 to 30% too narrow, by our tests."], "values": {"filled_shells": {"In 5s": {"electrons_per_atom": 0.5, "centre_eV": -5.33, "lower_mark_eV": -8.1, "upper_mark_eV": -2.4}, "In 5p": {"electrons_per_atom": 0.8, "centre_eV": -3.77, "lower_mark_eV": -7.2, "upper_mark_eV": -1.5}, "H 1s": {"electrons_per_atom": 0.3, "centre_eV": -5.99, "lower_mark_eV": -6.9, "upper_mark_eV": -3.5}, "I 5p": {"electrons_per_atom": 2.2, "centre_eV": -4.87, "lower_mark_eV": -6.9, "upper_mark_eV": -2.0}, "O 2p": {"electrons_per_atom": 4.9, "centre_eV": -2.32, "lower_mark_eV": -5.9, "upper_mark_eV": -0.5}}, "shares_within_0.3_eV_of_the_valence_band_top_percent": {"O 2p": 86, "I 5p": 5, "the rest": 8}, "shares_within_0.3_eV_of_the_conduction_band_bottom_percent": {"I 5p": 46, "O 2p": 23, "In 5s": 11, "In 5p": 3, "H 1s": 1, "the rest": 17}, "shares_of_the_highest_filled_state_percent": {"O 2p": 83, "I 5p": 6, "the rest": 11}, "shares_of_the_lowest_empty_state_percent": {"I 5p": 47, "O 2p": 20, "In 5s": 12, "In 5p": 3, "the rest": 18}}, "structure": {"cell": {"a": 6.632, "b": 7.277, "c": 7.666, "alpha": 101.12, "beta": 92.41, "gamma": 105.11}, "sites": [["In", "1a", 0, 0, 0], ["In", "1b", 0, 0, 0.5], ["H", "2i", 0.0243, 0.2523, 0.2977], ["H", "2i", 0.1867, 0.5438, 0.4493], ["H", "2i", 0.2384, 0.517, 0.2555], ["I", "2i", 0.2812, 0.4415, 0.8358], ["I", "2i", 0.4831, 0.0229, 0.2629], ["O", "2i", 0.0431, 0.8911, 0.7302], ["O", "2i", 0.1215, 0.4906, 0.3284], ["O", "2i", 0.1207, 0.2952, 0.9725], ["O", "2i", 0.1949, 0.2877, 0.6155], ["O", "2i", 0.2917, 0.9362, 0.4164], ["O", "2i", 0.3028, 0.9594, 0.059], ["O", "2i", 0.4751, 0.6293, 0.1431], ["O", "2i", 0.4805, 0.7188, 0.6771]], "relaxed_in": "r²SCAN+rVV10", "starting_structure": "a measured one from the Crystallography Open Database"}, "ground_state": {"method": "r²SCAN+rVV10", "program": "our DFT code", "energy_above_hull_meV_per_atom": 6, "magnetic_order": "none"}, "run_times": {"this_property": ["Our DFT code, r²SCAN+rVV10 single point with density of states (28 atoms, 4×4×4 k-mesh, 576-point k-mesh for the density of states): 91 s on 16 vCPUs (AMD EPYC)."]}}